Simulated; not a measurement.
{"material": "amorphous SiO₂/largely crystalline HfO₂ with an oxide layer of 75% Zr and 25% Sc", "family": "dipole layers between amorphous silica and largely crystalline hafnia", "design": {"dopant": "Zr", "codopant": "Sc", "share": 25}, "added_cations_1e14_per_cm2": {"Sc": 1.81, "Zr": 5.44}, "method": "Learned potentials made this structure. NEP89 quenched the two films, and PET-MAD relaxed them, and then, with every mass set to 25 u, melted the middle of the stack at 5000 K, held it at 3200 K for 4.5 ps, cooled it to 1400 K in 9 ps and then to 100 K, and relaxed it. r²SCAN at 500 eV (PAW, Γ point, dipole correction) then relaxed it for up to 12 steps, towards 0.12 eV/Å. Atoms tagged 0 stayed where the potentials put them, and those tagged 2 moved as one body. The undoped stacks' and crystalline oxides' values were calculated beforehand in the DFT code, with the same PAW files. A threshold shift is the vacuum step of a blank, which is the same stack with a layer of HfO₂, less this stack's.", "check_against_measurements": "This method missed its check: for six elements, differences between mean shifts were 0.32 V off, where 0.25 was allowed and predicting no change gives 0.44. That supports a large change's direction, and not its size. The other quantities are unchecked. Measured with Sc alone, in other stacks: −0.05 V for a whole film of its oxide, with fixed charge taken out (Adachi et al., ECS Transactions 11(4), 157, 2007). No measured shift was compared for Zr.", "limits": "There is no silicon channel, gate metal or fixed charge, and the layer was put at the interface by hand. The potentials have no explicit long-range electrostatics. PET-MAD's energies favour large dipoles more than r²SCAN's do, so it probably exaggerates differences between layers. The slab's free faces can set its gap. The melt's height is fixed by an assumed volume for each oxide, which the added thickness mostly repeats.", "note": "This is one small glass. Its step scatters from glass to glass by 0.6 to 1.2 V, depending on the layer, so only the mean of many is a prediction. A state's shares are as the DFT code divides it among the atoms, and another division would give other shares.", "zero_of_the_shifts": "The blank only adds HfO₂ to HfO₂, which should shift nothing, yet its vacuum step lies 0.26 ± 0.05 V from that of the stack with no layer, for an unknown cause. So the zero of these shifts is unsure by about that much, and those from the blank were mostly more negative than the measured ones. This layer's mean shift is negative from the blank and positive from the stack with no layer, so the calculation doesn't show which way it moves a threshold.", "threshold_shift_of_all_cells_V": {"mean": -0.095, "standard_error": 0.066, "cells": 127, "mean_from_the_stack_with_no_layer": 0.167}, "r2SCAN": {"vacuum_step_hafnia_less_silica_eV": -2.199, "slab_gap_eV": 4.211, "highest_filled_state_shares": {"O": 0.95, "Si": 0.01, "Hf": 0.01, "Zr": 0.02, "Sc": 0.01}, "lowest_empty_state_shares": {"O": 0.4, "Si": 0.0, "Hf": 0.6, "Zr": 0.0, "Sc": 0.0}, "threshold_shift_V": 1.172, "largest_force_left_eV_per_angstrom": 0.114, "dopants": {"Sc": {"effective_coordination_number": 4.08, "oxygen_bond_angstrom": 2.053, "share_of_its_oxygens_on_Si": 0.2, "share_of_its_oxygens_on_Hf": 0.5}, "Zr": {"effective_coordination_number": 4.76, "oxygen_bond_angstrom": 2.053, "share_of_its_oxygens_on_Si": 0.36, "share_of_its_oxygens_on_Hf": 0.32}}, "Si_O_Si_bridges": 44, "oxygens_on_one_Si": 8, "O_O_bonds": 0}, "structure_from_the_learned_potentials": {"cell_angstrom": [10.5, 10.5, 29.0], "elements": "O Si O Si O O O O O O Si O Si O O O O Si O Si O O O Si O O Si O O O O Si Si Si O O Si O Si O O O O O O O Si Si Si O Si O Si Si O Si O O O O Si O Si Si O O O O O O Si O O Hf O O O O O O O Hf O O Hf O O Hf Hf Hf Hf O O O O O Hf O O O O O Hf O Hf Hf Hf O Hf O Hf Hf O O O Hf O Hf Hf O O O O Hf O O O O O O Hf O O Hf O O Hf O O Hf Hf O O O O Zr O O O O Zr O O Sc Zr Sc O Zr O Zr O O O O O O Zr", "tags": "10001100010110110101101110011001111100011100111000100111100001000000010011211212221112221112221121211221212112211211211221221222211222112112221111111111111111111111111", "positions_angstrom": [[1.769, 3.062, 10.314], [8.499, 0.38, 6.419], [6.005, 5.307, 8.011], [9.253, 5.872, 6.954], [6.513, 1.712, 12.11], [7.218, 3.823, 9.606], [2.183, 1.842, 8.2], [8.112, 10.235, 7.862], [0.698, 2.908, 6.279], [6.138, 8.941, 9.107], [9.8, 2.844, 7.126], [9.143, 5.661, 10.46], [1.026, 1.856, 9.393], [5.594, 0.103, 7.393], [2.509, 2.155, 14.729], [8.633, 0.159, 11.225], [1.512, 9.627, 7.868], [6.173, 8.299, 10.576], [10.091, 1.973, 8.463], [8.976, 7.186, 9.849], [4.457, 3.837, 9.883], [7.318, 10.379, 5.407], [6.645, 0.946, 9.748], [3.071, 4.03, 10.801], [6.208, 9.596, 11.589], [7.854, 5.862, 6.122], [1.434, 7.113, 6.105], [8.433, 1.568, 16.248], [2.759, 8.228, 9.828], [1.994, 0.681, 5.839], [9.397, 4.352, 7.493], [3.238, 8.712, 13.494], [10.103, 9.942, 11.119], [9.579, 3.2, 13.026], [0.089, 9.68, 12.674], [4.96, 7.275, 10.85], [5.011, 2.874, 6.204], [5.503, 6.865, 5.904], [4.252, 7.87, 5.912], [7.551, 7.486, 10.559], [2.857, 7.609, 12.362], [0.634, 0.546, 10.36], [9.069, 6.907, 8.217], [4.816, 9.271, 5.196], [9.929, 8.469, 10.311], [2.782, 5.646, 10.575], [6.773, 3.123, 12.84], [2.5, 8.381, 8.26], [2.096, 2.129, 6.595], [8.59, 2.023, 6.397], [3.331, 7.138, 10.902], [5.71, 4.23, 5.623], [5.738, 3.947, 8.887], [8.168, 4.4, 10.789], [7.04, 4.486, 12.002], [7.046, 0.464, 11.25], [9.975, 4.565, 13.776], [1.685, 7.072, 7.724], [0.053, 6.23, 5.986], [9.991, 10.393, 6.113], [1.025, 9.971, 6.338], [5.689, 3.375, 13.985], [6.66, 10.376, 8.574], [6.28, 5.552, 6.41], [3.852, 8.416, 7.378], [5.303, 1.534, 5.322], [3.381, 3.003, 6.17], [5.571, 2.79, 7.749], [1.128, 8.597, 5.51], [9.213, 3.313, 11.431], [5.718, 0.02, 5.769], [2.946, 6.941, 5.419], [1.204, 2.679, 19.933], [8.402, 9.538, 18.179], [6.45, 9.26, 21.984], [6.379, 5.323, 18.221], [1.267, 7.918, 19.962], [6.447, 4.013, 21.986], [2.997, 5.401, 18.083], [8.2, 3.687, 23.797], [8.2, 8.938, 23.797], [4.698, 5.127, 22.279], [3.362, 5.605, 15.079], [1.206, 0.134, 20.152], [9.941, 1.596, 19.75], [9.948, 9.261, 21.981], [1.206, 1.245, 23.744], [8.198, 10.376, 22.271], [1.244, 4.096, 18.352], [2.962, 1.56, 19.67], [8.165, 4.142, 18.404], [9.952, 1.286, 21.79], [4.7, 1.245, 23.744], [2.946, 4.014, 21.986], [4.768, 2.63, 19.728], [8.126, 9.169, 16.253], [4.7, 10.375, 22.272], [4.684, 0.139, 20.13], [1.197, 3.685, 23.804], [0.311, 0.08, 15.324], [5.234, 8.485, 16.672], [6.449, 6.537, 21.794], [2.948, 7.791, 23.376], [8.245, 5.443, 20.106], [2.948, 2.538, 23.371], [4.644, 4.007, 18.196], [9.949, 2.54, 23.372], [7.924, 7.892, 19.305], [1.269, 9.366, 18.558], [1.194, 8.938, 23.798], [1.199, 5.125, 22.279], [9.949, 6.811, 19.589], [8.109, 2.807, 13.762], [2.951, 1.291, 21.784], [0.739, 3.904, 16.324], [2.966, 6.709, 19.617], [4.694, 3.685, 23.8], [6.397, 6.607, 19.728], [4.602, 9.436, 18.337], [9.952, 4.01, 21.985], [8.192, 1.248, 23.741], [1.164, 5.423, 20.021], [1.205, 6.497, 23.748], [1.198, 10.377, 22.271], [2.287, 8.49, 14.814], [2.953, 6.541, 21.792], [2.947, 9.265, 21.989], [9.948, 6.537, 21.794], [8.201, 6.497, 23.75], [8.147, 2.69, 19.929], [6.483, 1.442, 19.639], [6.447, 1.287, 21.785], [4.7, 8.934, 23.797], [6.45, 7.789, 23.376], [9.962, 7.155, 15.17], [8.309, 0.145, 20.058], [9.949, 7.793, 23.373], [4.628, 5.389, 20.148], [4.794, 7.884, 19.597], [6.447, 2.54, 23.369], [8.201, 5.127, 22.277], [4.699, 6.494, 23.754], [6.45, 10.404, 18.244], [2.857, 2.886, 18.099], [9.926, 2.943, 18.2], [6.743, 2.569, 15.788], [3.045, 10.219, 12.966], [9.9, 5.527, 18.028], [10.167, 0.332, 18.081], [4.715, 8.38, 14.148], [6.342, 9.388, 15.059], [6.601, 2.746, 17.945], [2.935, 0.14, 18.173], [3.553, 7.387, 15.872], [1.519, 0.732, 13.798], [10.257, 1.77, 16.434], [4.847, 3.517, 16.279], [3.661, 3.78, 14.435], [2.827, 8.099, 17.908], [9.867, 5.223, 15.655], [0.132, 2.034, 13.215], [8.166, 4.314, 16.29], [3.352, 3.781, 12.373], [7.844, 9.087, 13.757], [5.987, 0.773, 15.26], [10.093, 8.296, 18.146], [9.591, 8.981, 14.596]]}, "structure_after_r2SCAN": {"cell_angstrom": [10.5, 10.5, 29.0], "elements": "O Si O Si O O O O O O Si O Si O O O O Si O Si O O O Si O O Si O O O O Si Si Si O O Si O Si O O O O O O O Si Si Si O Si O Si Si O Si O O O O Si O Si Si O O O O O O Si O O Hf O O O O O O O Hf O O Hf O O Hf Hf Hf Hf O O O O O Hf O O O O O Hf O Hf Hf Hf O Hf O Hf Hf O O O Hf O Hf Hf O O O O Hf O O O O O O Hf O O Hf O O Hf O O Hf Hf O O O O Zr O O O O Zr O O Sc Zr Sc O Zr O Zr O O O O O O Zr", "tags": "10001100010110110101101110011001111100011100111000100111100001000000010011211212221112221112221121211221212112211211211221221222211222112112221111111111111111111111111", "positions_angstrom": [[1.774, 3.057, 10.306], [8.499, 0.38, 6.419], [6.005, 5.307, 8.011], [9.253, 5.872, 6.954], [6.569, 1.684, 12.084], [7.233, 3.815, 9.582], [2.183, 1.842, 8.2], [8.112, 10.235, 7.862], [0.698, 2.908, 6.279], [6.163, 8.933, 9.106], [9.8, 2.844, 7.126], [9.203, 5.645, 10.433], [1.028, 1.857, 9.379], [5.594, 0.103, 7.393], [2.615, 2.072, 14.657], [8.675, 0.133, 11.202], [1.512, 9.627, 7.868], [6.202, 8.276, 10.566], [10.091, 1.973, 8.463], [9.001, 7.171, 9.838], [4.476, 3.823, 9.891], [7.318, 10.379, 5.407], [6.659, 0.944, 9.743], [3.08, 4.012, 10.78], [6.25, 9.573, 11.582], [7.854, 5.862, 6.122], [1.434, 7.113, 6.105], [8.561, 1.465, 16.186], [2.773, 8.214, 9.824], [1.994, 0.681, 5.839], [9.397, 4.352, 7.493], [3.353, 8.678, 13.402], [10.143, 9.921, 11.066], [9.683, 3.132, 12.903], [0.189, 9.641, 12.593], [4.985, 7.252, 10.827], [5.011, 2.874, 6.204], [5.503, 6.865, 5.904], [4.252, 7.87, 5.912], [7.578, 7.455, 10.557], [2.887, 7.549, 12.339], [0.663, 0.533, 10.327], [9.069, 6.907, 8.217], [4.816, 9.271, 5.196], [9.958, 8.453, 10.274], [2.796, 5.622, 10.544], [6.874, 3.099, 12.773], [2.5, 8.381, 8.26], [2.096, 2.129, 6.595], [8.59, 2.023, 6.397], [3.356, 7.107, 10.869], [5.71, 4.23, 5.623], [5.738, 3.947, 8.887], [8.237, 4.373, 10.724], [7.161, 4.475, 11.976], [7.089, 0.435, 11.222], [10.092, 4.504, 13.628], [1.685, 7.072, 7.724], [0.053, 6.23, 5.986], [9.991, 10.393, 6.113], [1.025, 9.971, 6.338], [5.804, 3.36, 13.92], [6.66, 10.376, 8.574], [6.28, 5.552, 6.41], [3.852, 8.416, 7.378], [5.303, 1.534, 5.322], [3.381, 3.003, 6.17], [5.571, 2.79, 7.749], [1.128, 8.597, 5.51], [9.283, 3.252, 11.318], [5.718, 0.02, 5.769], [2.946, 6.941, 5.419], [1.392, 2.65, 19.769], [8.602, 9.526, 17.989], [6.652, 9.234, 21.805], [6.577, 5.298, 18.045], [1.46, 7.893, 19.783], [6.649, 3.988, 21.806], [3.2, 5.38, 17.918], [8.402, 3.661, 23.617], [8.402, 8.913, 23.618], [4.9, 5.102, 22.1], [3.492, 5.558, 14.981], [1.409, 0.102, 19.975], [10.14, 1.567, 19.573], [10.15, 9.236, 21.802], [1.408, 1.219, 23.565], [8.4, 10.35, 22.092], [1.44, 4.067, 18.186], [3.152, 1.522, 19.494], [8.358, 4.101, 18.239], [10.154, 1.261, 21.611], [4.902, 1.219, 23.564], [3.148, 3.989, 21.807], [4.958, 2.589, 19.584], [8.275, 9.108, 16.092], [4.902, 10.349, 22.093], [4.876, 0.1, 19.957], [1.399, 3.659, 23.625], [0.43, 0.028, 15.204], [5.426, 8.408, 16.522], [6.651, 6.512, 21.615], [3.15, 7.765, 23.196], [8.441, 5.416, 19.933], [3.15, 2.512, 23.192], [4.842, 3.975, 18.068], [10.151, 2.515, 23.193], [8.12, 7.866, 19.113], [1.462, 9.34, 18.376], [1.396, 8.912, 23.619], [1.401, 5.1, 22.099], [10.134, 6.79, 19.401], [8.225, 2.74, 13.667], [3.153, 1.266, 21.604], [0.945, 3.896, 16.16], [3.162, 6.685, 19.443], [4.896, 3.659, 23.62], [6.604, 6.584, 19.546], [4.802, 9.406, 18.164], [10.154, 3.984, 21.806], [8.394, 1.222, 23.562], [1.358, 5.399, 19.843], [1.407, 6.472, 23.568], [1.4, 10.352, 22.091], [2.451, 8.514, 14.761], [3.155, 6.515, 21.612], [3.149, 9.24, 21.81], [10.15, 6.511, 21.615], [8.403, 6.471, 23.57], [8.345, 2.656, 19.766], [6.675, 1.403, 19.47], [6.649, 1.262, 21.606], [4.902, 8.909, 23.618], [6.652, 7.763, 23.197], [10.154, 7.108, 15.044], [8.507, 0.113, 19.881], [10.151, 7.768, 23.194], [4.833, 5.36, 19.975], [4.999, 7.851, 19.413], [6.649, 2.514, 23.19], [8.403, 5.101, 22.097], [4.901, 6.469, 23.574], [6.638, 10.367, 18.084], [3.05, 2.863, 17.958], [10.124, 2.918, 18.033], [6.892, 2.482, 15.672], [3.167, 10.169, 12.83], [10.079, 5.5, 17.857], [10.372, 0.308, 17.912], [4.842, 8.321, 14.002], [6.488, 9.305, 14.883], [6.772, 2.718, 17.812], [3.139, 0.109, 17.993], [3.719, 7.341, 15.763], [1.655, 0.669, 13.691], [10.391, 1.741, 16.259], [4.992, 3.427, 16.174], [3.767, 3.722, 14.374], [3.024, 8.065, 17.752], [10.037, 5.182, 15.492], [0.236, 1.974, 13.132], [8.359, 4.23, 16.14], [3.385, 3.747, 12.345], [7.982, 8.977, 13.607], [6.144, 0.698, 15.116], [10.286, 8.274, 17.972], [9.728, 8.921, 14.461]]}, "run_times": ["melt and quench of 2 cells with the learned potential PET-MAD, 64 runs (167 atoms): 2,352 to 5,204 s each on 4 vCPUs (AMD EPYC, Intel Xeon).", "r²SCAN relaxation, 128 runs (167 atoms): 99 to 1,208 s each on 16 vCPUs (AMD EPYC, Intel Xeon).", "HSE06 single point, 4 runs (167 atoms): 460 to 646 s each on 16 vCPUs (AMD EPYC)."]}